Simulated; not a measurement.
{"formula": "C10H9NO5S", "space_group": "P-1", "property": "effective masses", "method": {"name": "r²SCAN+rVV10 without spin–orbit coupling or phonons, as the bare bands' conductivity masses, averaged over each edge's carriers at 300 K", "program": "The DFT code and BoltzTraP2 26.3.1"}, "notes": ["A carrier's mass is the harmonic mean over directions.", "The distance to the next band is the least at one k-point, among the states within 0.1 eV of the edge.", "A density-of-states mass gives the effective density of states at 300 K, and can lie under the conductivity mass where a band isn't parabolic.", "Values are capped at 50 mₑ. A heavier mass is only rough, and the interpolation's noise can make it far too light.", "Coordinates of k are in the reciprocal axes of the conventional cell.", "The remaining notes are on the crystal's structure and ground state.", "In a crystal of molecules, the gap in r²SCAN+rVV10 was typically 35 to 45% narrower than by G₀W₀ in our tests."], "caution": "Some of these results are doubtful; see the notes after them.", "structure": {"cell": {"a": 7.717, "b": 8.198, "c": 8.7, "alpha": 104.74, "beta": 100.57, "gamma": 94.51}, "sites": [["C", "2i", -0.0002, 0.2658, 0.1807], ["C", "2i", 0.05, 0.754, 0.2564], ["C", "2i", 0.0548, 0.2985, 0.0359], ["C", "2i", 0.0726, 0.7705, 0.1068], ["C", "2i", 0.1099, 0.3354, 0.7397], ["C", "2i", 0.2147, 0.384, 0.0305], ["C", "2i", 0.2408, 0.4016, 0.8811], ["C", "2i", 0.2486, 0.9037, 0.7601], ["C", "2i", 0.3546, 0.7781, 0.6698], ["C", "2i", 0.4772, 0.2655, 0.5318], ["H", "2i", 0.1315, 0.3549, 0.6257], ["H", "2i", 0.153, 0.8067, 0.3649], ["H", "2i", 0.1461, 0.9364, 0.6725], ["H", "2i", 0.3166, 0.4332, 0.1404], ["H", "2i", 0.337, 1.021, 0.8275], ["H", "2i", 0.363, 0.4705, 0.8741], ["H", "2i", 0.3576, 0.2765, 0.4486], ["H", "2i", 0.4465, 0.2005, 0.6197], ["H", "2i", 0.4497, 0.6084, 0.4078], ["O", "2i", 0.078, 0.3151, 0.3216], ["O", "2i", 0.2888, 0.0538, 0.1433], ["O", "2i", 0.381, 0.6432, 0.6945], ["O", "2i", 0.4114, 0.7834, 0.0837], ["O", "2i", 0.4128, 0.8399, 0.5583], ["N", "2i", 0.1631, 0.8379, 0.8697], ["S", "2i", 0.2596, 0.8738, 0.0666]], "relaxed_in": "r²SCAN+rVV10", "starting_structure": "a measured one from the Crystallography Open Database"}, "values": {"electron_mass_mₑ": 7.1, "electron_masses_by_direction_mₑ": {"at 17° from [1−10]": 4.6, "at 24° from [110]": 6.5, "at 14° from the normal to the ab plane": 21}, "electron_density_of_states_mass_mₑ": 6.6, "effective_density_of_conduction_states_at_300_K_per_cm3": 4.3e+20, "conduction_bottom_at": "zone-boundary point k = (0.5, 0, −0.5)", "distance_to_the_next_conduction_band_eV": 0.04, "hole_mass_mₑ": 22, "hole_masses_by_direction_mₑ": {"at 2° from b": 9.0, "at 12° from [10−1]": 46, "at 15° from [101]": "over 50"}, "hole_density_of_states_mass_mₑ": 16, "effective_density_of_valence_states_at_300_K_per_cm3": 1.6e+21, "valence_top_at": "near k = (0.24, −0.44, 0.45)", "distance_to_the_next_valence_band_eV": 0.0}, "ground_state": {"method": "r²SCAN+rVV10", "program": "dft", "energy_above_hull_meV_per_atom": 265, "magnetic_order": "none"}, "notes_on_the_results": {"notes": ["Holes, whose edge lies at a point near k = (0.24, −0.44, 0.45): 9.00 mₑ at 2° from b, 45.6 at 12° from [10−1] and 180 at 15° from [101], with a harmonic mean of 21.6. Their density-of-states mass, with all bands and valleys, is 16.0 mₑ. At the edge's own wavevector, the next band lies 0.17 eV lower. Among the states within 0.1 eV of the edge, that vertical distance falls to zero.", "HSE06 puts the valence top at zone-boundary point k = (0.5, 0, −0.5), so the holes' masses may differ from these.", "The remaining notes are on the crystal's structure and ground state.", "Its volume ends 5% smaller than in the measured structure from which it began. The calculation leaves out thermal and zero-point expansion."], "on_the_method": {"known_error": "We have no test on crystals of molecules or on bands as narrow as its electrons' and holes', whose masses depend strongly on the functional, and whose real carriers often hop as small polarons."}}, "run_times": {"this_property": ["r²SCAN+rVV10 single point with band energies, 5 runs (52 atoms, 18 k-points): from 8 s (bands at 1 k-point) to 1.8 min (bands at 320 k-points) on 16 vCPUs, summing to 3.5 min.", "BoltzTraP2, band interpolation and Boltzmann transport (52 atoms, 8 bands, 328 irreducible k-points): 4 s on 4 vCPUs (AMD EPYC).", "Together these used 56 vCPU-minutes."]}}